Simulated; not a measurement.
{"film": "amorphous In–Ga–Zn oxide (In:Ga:Zn = 2:1:1)", "defect": "one added Cl", "series": "Added Cl atoms in amorphous In–Ga–Zn oxide (In:Ga:Zn = 2:1:1), from site to site", "method": "Plane-wave PAW DFT in our DFT code, at the one k-point (¼, ¼, ¼) and at the film's own fixed lattice. r²SCAN found the structures, with the middle of a smooth cutoff at 330 eV in the searches and then at 540 eV. HSE06, DD-PBE0 and HISS are single points at those structures, at 510 eV. DD-PBE0 has 1/ε∞ = 0.267 of exact exchange, by the film's calculated ε∞, and HISS is a double range-separated hybrid. An even number of electrons was relaxed without spin, and then tested for a lower magnetic state in r²SCAN, but not in the hybrids. \"HSE06, relaxed\" is no single point, but has each structure converged again in HSE06. At each charge DFT relaxed starting structures about the site. Where a first round of those gave a form of the wanted sort, with an even number of electrons, a learned potential proposed more. The lowest form of that sort was taken, which needn't be the lowest in the cell. Where hops were searched, it then settled, step by step, into any lower minimum that it reaches with its charge kept, either over less than 0.2 eV or, if that minimum is no hop away, by a way no higher than its lowest hop. The film wasn't annealed about it. Only the ion Cl⁻ was searched, between the film's atoms or in the place of an O that it pushes out. The first starts lay within about 3.5 Å of the chosen O, and were followed wherever they relaxed to. A formation energy has the Fermi level at the same method's conduction edge, counts Cl from ½Cl₂ at rest, and has Kumagai and Oba's correction for a charge's images. The edges are from a 2×2×2 mesh through Γ. Electrons that spread over more than a quarter of the atoms are the band's, and give no value. Atoms' charges and spins, lengths and harmonic wavenumbers are r²SCAN's, the last with all but the defect's own atoms held. A free energy adds the ideal gases, those atoms' modes and an O₂'s spin states, less the chosen O's three modes for each O of the film that those atoms include or replace, and no other change in the film's vibrations or edges. To see whether the glass itself had relaxed, each of r²SCAN's forms was undone and relaxed, which can miss a gain. A form one hop away wasn't, and may include one. It's the end of a hop that was recorded, and others may end lower. In, Ga and Zn count as bonded to O, F or N within 2.65, 2.35 and 2.5 Å, and to Cl within 0.35 more. Two anions are bonded within 2.1 Å, or 2.3 with Cl. A metal's count of O leaves out an added O₂. Its bond to O is broken or made if it passes that length by 0.15 Å on both sides. Coordinates are in Å from the middle of the defect's anions, or from the O that has most of a lone hole, as are a form's distances to the chosen site and to other forms. The film's change leaves out any atom that is added or taken out, with its bonds.", "film's_making": "The film is modelled by 8 cubic, periodic and stoichiometric cells of 171 atoms, with no surface and no hydrogen of their own. A learned potential cooled each from a melt, at 10 K/ps from 1,900 to 700 K, at no pressure. r²SCAN relaxed the cells to zero pressure, though a cube keeps a shear stress of about 1 GPa, and aged them: it put a vacancy (neutral, and +2) or a proton at each O, or a hydride beside each metal atom, relaxed, undid that and relaxed again, and kept any form that was over 0.04 eV lower with no O–O or metal–metal bond. A wider search can still find lower ones. A sputtered or ALD film isn't made so, and its structure may differ.", "known_errors": "At 30 sites of ten such defects in three compositions, r²SCAN's search was repeated with up to twice the starts and other random shakes. Of their 55 forms, 51 kept their energy within 0.05 eV. The other four differed by 0.3 to 0.5 eV (20 to 35% of r²SCAN's mean gap), two each way, so a search can miss a lower form. In cells four times as large, relaxed again in r²SCAN at the lower cutoff and with no new search, 55 formation energies moved by 0.13 eV, and 39 levels by 0.12 (root mean squares; both about 9% of that gap). Those of charged added O, of two holes and of two trapped electrons moved by up to 0.5. At the same structures, 16 r²SCAN levels differed in VASP by 0.04 eV, and 47 formation energies by 0.08 (root mean squares; 3 and 6% of that gap).", "lab_check": "No energy or level of this defect in an amorphous film was compared with a measurement, so those and their trends with composition are unchecked. In crystals, the enthalpies of making ZnCl₂, GaCl₃ and InCl₃ from their metals' oxides and Cl₂, with O₂ given off, were compared with measured ones, at 298 K and with r²SCAN's harmonic modes. HSE06's were 0.06 eV off for each Cl (a root mean square; 25% of these small enthalpies), within our bar of 0.2 eV, r²SCAN's 28%, DD-PBE0's 24% and HISS's 9%. HSE06's changes between metals were off by 12% of the measured changes, within our bar of 50%. None has dispersion, which would lower these open crystals, so errors may cancel there. HSE06's gap of amorphous InGaZnO₄ is 21% under measured ones, and DD-PBE0's and HISS's are 8 to 9% over.", "cell": {"atoms": "In36 Ga18 Zn18 O99", "side_Å": 12.94, "film's_density_g/cm³": 6.1}, "site": "cell 8, site 147, an O that was chosen at random, apart from its cell's others", "cell's_gap_eV": {"r²SCAN": 1.18, "HSE06": 2.25, "DD-PBE0": 3.1, "HISS": 3.16, "HSE06, relaxed": 2.33}, "calculated_static_permittivity_in_the_correction": 13.8, "charges": [{"charge": "−1", "starting_structures": "45", "it_is": "a chloride ion", "its_anions": [{"atom": "Cl", "its_metals_(and_how_many_O_each_has)": "Zn at 2.33 Å (4 O), Zn at 2.60 Å (4 O)", "Bader_charge_e": -0.67}], "from_the_chosen_site_Å": 4.54, "film's_change": {"furthest_move": "O by 0.28 Å"}, "atoms_within_3.5_Å_xyz": "Cl 0.00 0.00 0.00; Zn 1.51 -0.21 -1.76; Zn 1.14 2.33 -0.06; O -2.81 0.84 0.04; Zn -1.73 2.45 0.37; O 2.80 0.91 -0.70; O 1.67 1.86 1.76; O -0.38 3.02 -1.05; O -0.07 -3.24 0.53; O 0.24 0.32 -3.29; Ga 3.11 0.82 1.14; O 1.92 -2.15 -1.84; O -0.08 -1.64 3.02", "its_own_atoms'_wavenumbers_cm⁻¹": [235, 158, 126], "formation_energy_eV": {"r²SCAN": -1.27, "HSE06": -1.15, "DD-PBE0": -1.55, "HISS": -1.68, "HSE06, relaxed": -1.18}, "of_which_the_images'_correction_in_r²SCAN_eV": 0.12, "to_add_for_a_free_energy_eV": {"against": "1 bar of Cl₂", "100 °C": 0.33}}], "note_on_the_runs": "A run of rough relaxations has up to four, with the time of all and the steps of the longest.", "run_times": ["rough r²SCAN relaxations of a search, in our DFT code, 13 runs (171 to 172 atoms): 324 to 2,807 s each on 4 vCPUs (AMD EPYC, Intel Xeon).", "relaxations with a learned potential, and not DFT (172 atoms): 6 s on one shared H100.", "r²SCAN relaxation and single point, in our DFT code, 2 runs (171 to 172 atoms): 175 to 231 s each on 8 vCPUs (AMD EPYC).", "single points in HSE06, DD-PBE0, HISS, with the search for lower states, in our DFT code (172 atoms): 86 s on one H100.", "HSE06 relaxation and single point, in our DFT code (172 atoms): 36 s on one H100.", "r²SCAN force constants by finite differences, in our DFT code, 2 runs (171 to 172 atoms): 293 to 306 s each on 8 vCPUs (AMD EPYC, Intel Xeon).", "the molecule Cl₂ in each method, with its modes, in our DFT code (2 atoms): 168 s on 8 vCPUs (AMD EPYC).", "rough r²SCAN relaxations of a search, in our DFT code (171 atoms): 51 s on 8 vCPUs (AMD EPYC).", "single points in HSE06, DD-PBE0, HISS, with the search for lower states, in our DFT code (171 atoms): 50 s on one H200.", "HSE06 relaxation and single point, in our DFT code (171 atoms): 29 s on one H200.", "single points in r²SCAN, HSE06, DD-PBE0, HISS, with the search for lower states, in our DFT code (171 atoms): 142 s on one H100.", "single points in HSE06, with the search for lower states, in our DFT code (171 atoms): 44 s on one H200."]}